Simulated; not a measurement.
{"title": "The resistivity that dilute Re adds to W", "method": "Plane-wave PAW DFT in our DFT code, at 570 eV with a Fermi–Dirac smearing of 0.1 eV. In a small cell of 64 sites, r²SCAN relaxed each defect from one or more shaken starts with no symmetry, and the lowest end was searched for lower electronic and magnetic states in each functional but LAK, which is run without spin, and only where r²SCAN finds no moment. A moment that gains under 0.01 eV is dropped. That form, and up to two within 0.2 eV of it, were then relaxed with their symmetry held in a large cell of 216 sites at the crystal's own lattice, which chose between them. The resistivity is that of a lone defect in the infinite metal, to all orders in the large cell's self-consistent potential (on 4×4×4 k-points), and is averaged over its equivalent sites and orientations. One at.% is one defect for each 100 of the crystal's atoms. PBEsol, RPBE and LAK take the same structure, scaled to their own volume of the crystal. It's the cold, dilute limit, with no phonons, clusters or Kondo effect, and with no spin–orbit coupling unless that is named.", "our tests": "In our r²SCAN tests on about ten symmetric defects in six good metals, a denser mesh or a smearing of 0.04 eV changed the resistivity by at most 2%, and a cell of half the size by at most 4% (or 5% for one very weak scatterer). On 28 impurities' places, about twice as many fresh starts of the same kinds found nothing lower by more than about 0.01 eV, but other kinds of start often did. The functionals' spread is no bound on the error. Where H, B, C, N, O, F, P, S, Cl or Ar stands for a host atom, it was also searched from farther off that site. That found a lower form or pair at about one site in five, as their records say. Other guests had that search only in a few roomy hosts. About 600 of the searched sites also had a wider search in VASP, which led to a still lower form or pair at about 4% of them, so some of the rest probably have one too.", "lab check": "This method passed its lab check on elemental metals. The main method differed from the measured residual resistivities of 67 solutes and vacancies, in 12 elemental metals, by 30% on average, where our limit for passing is 35%. The 6 vacancies were off by a factor of 1.6 on average (5 too high), and the 12 solutes in cobalt by a factor of 1.6 on average (11 too low). The worst was a magnetic solute, too low by a factor of 4.9 in r²SCAN, but within a quarter in three other functionals. The main method differed from 6 less certain values, among them Ru's only two, by a factor of 2.3 on average. We found no measurement for Rh, Ir or a compound.", "host": {"formula": "W", "structure": "bcc", "space group": "Im-3m (229)", "a, b and c in r²SCAN, Å": [3.169, 3.169, 3.169]}, "defects": [{"defect": "Re on the W site", "the added resistivity in the dilute limit, in µΩ·cm per at.%, as a mean over directions": {"r²SCAN": 0.476, "PBEsol": 0.442, "RPBE": 0.477, "LAK": 0.692}, "the methods' range, as % of their mean": 48, "that resistivity from the small cell, in r²SCAN": {"relaxed": 0.473, "with the host's atoms left on their sites": 0.47, "relaxed, with spin–orbit coupling": 0.566}, "the relaxed defect, in r²SCAN": {"nearest atoms' distances from it, Å (and those of their sites in the perfect crystal)": ["8 W at 2.74 (2.74)", "6 W at 3.16 (3.17)"], "largest move of a host atom, Å": 0.01, "swelling of the crystal at a fixed number of sites, Å³, from the stress": -1.1, "Bader charge, e": -0.72}, "search": {"starts": 1}, "doubts": ["Some of these results are doubtful; see the notes after them."], "notes_on_the_results": {"doubts": ["Spin–orbit coupling, which these values lack, raises the small cell's by 20%."]}}], "series": ["The resistivity of Re in place of an atom in conductors for wiring", "The resistivity of foreign atoms on the W site of W"], "structures, in r²SCAN": {"crystal": {"primitive vectors, Å": [[-1.5845, 1.5845, 1.5845], [1.5845, -1.5845, 1.5845], [1.5845, 1.5845, -1.5845]], "atoms, Å": ["W 0 0 0"], "supercell, in primitive vectors": [[6, 0, 0], [0, 6, 0], [0, 0, 6]]}, "Re on the W site": {"place in the crystal, Å": [0.0, 0.0, 0.0], "nearest atoms, from there": ["Re 0 0 0", "W 1.582 1.582 -1.582", "W -1.582 -1.582 1.582", "W 1.582 -1.582 1.582", "W -1.582 1.582 -1.582", "W -1.582 1.582 1.582", "W 1.582 1.582 1.582", "W 1.582 -1.582 -1.582", "W -1.582 -1.582 -1.582", "W 3.162 0 0", "W -3.162 0 0", "W 0 3.162 0", "W 0 0 3.162", "W 0 -3.162 0", "W 0 0 -3.162", "W 0 -3.166 3.166", "W 0 3.166 -3.166", "W -3.166 0 3.166", "W 3.166 3.166 0", "W 3.166 0 3.166", "W -3.166 3.166 0", "W 0 3.166 3.166", "W 0 -3.166 -3.166", "W 3.166 0 -3.166", "W 3.166 -3.166 0", "W -3.166 0 -3.166", "W -3.166 -3.166 0"]}}, "run_times": ["r²SCAN relaxation of the perfect crystal in our DFT code (1 atoms): 5 s on 8 vCPUs (AMD EPYC).", "r²SCAN relaxations from several starts, without symmetry, in our DFT code (64 atoms): 486 s on 16 vCPUs (AMD EPYC).", "r²SCAN search for lower electronic states in our DFT code (64 atoms): 306 s on 16 vCPUs (AMD EPYC).", "PBEsol stresses of the perfect crystal, for its volume, in our DFT code (1 atoms): 7 s on 8 vCPUs (AMD EPYC).", "PBEsol search for lower electronic states in our DFT code (64 atoms): 151 s on 16 vCPUs (AMD EPYC).", "RPBE stresses of the perfect crystal, for its volume, in our DFT code (1 atoms): 7 s on 8 vCPUs (AMD EPYC).", "RPBE search for lower electronic states in our DFT code (64 atoms): 298 s on 16 vCPUs (AMD EPYC).", "r²SCAN relaxation in our DFT code (216 atoms): 109 s on 16 vCPUs (AMD EPYC).", "r²SCAN residual resistivity in our DFT code, 3 runs (64 to 216 atoms): 34 to 300 s each on 16 vCPUs (AMD EPYC).", "PBEsol residual resistivity in our DFT code (216 atoms): 242 s on 16 vCPUs (AMD EPYC).", "RPBE residual resistivity in our DFT code (216 atoms): 270 s on 16 vCPUs (AMD EPYC).", "LAK stresses of the perfect crystal, for its volume, in our DFT code (1 atoms): 7 s on 8 vCPUs (AMD EPYC).", "LAK residual resistivity in our DFT code (216 atoms): 263 s on 16 vCPUs (AMD EPYC).", "r²SCAN+SOC residual resistivity in our DFT code (64 atoms): 206 s on 16 vCPUs (AMD EPYC).", "r²SCAN single point on the perfect supercell in our DFT code, 2 runs (64 to 216 atoms): 17 to 57 s each on 16 vCPUs (AMD EPYC).", "PBEsol single point on the perfect supercell in our DFT code (216 atoms): 54 s on 16 vCPUs (AMD EPYC).", "RPBE single point on the perfect supercell in our DFT code (216 atoms): 72 s on 16 vCPUs (AMD EPYC).", "r²SCAN stresses of the perfect crystal, for its volume, in our DFT code (1 atoms): 6 s on 8 vCPUs (AMD EPYC)."]}